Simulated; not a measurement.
{"formula": "BaSrOTe", "space_group": "P4/nmm", "property": "Seebeck coefficient against doping and temperature", "of": {"carriers": "holes"}, "method": {"name": "Boltzmann equation at a constant relaxation time, on r²SCAN's bands with spin–orbit coupling and without rVV10", "program": "The DFT code and BoltzTraP2 26.3.1", "known_error": "In our only tests with gaps over 1 eV in r²SCAN, on three oxides and TiCoSb, whose gaps reach 2.2 eV, it fell short of all 14 measured coefficients, typically by a third. Our checks add no k-points between the lines that a note describes, so a value can occasionally be off by several times what they show, above all where many bands cross near an edge, as in a supercell."}, "notes": ["Each mass is that of one parabolic band with as many holes and the same conductivity or Seebeck coefficient.", "The values without an axis are for grains of all orientations side by side.", "While one sign of carrier conducts, the coefficient depends on how the relaxation time changes with energy, and not on its length. The second set of values has scattering in proportion to the density of states, which in doped crystals missed measurements by more, nearly always falling short, and sometimes had the wrong sign.", "Doping only moves the Fermi level in the static crystal's bands, which is crude at 10²¹ per cm³. Phonon drag and polarons are left out, and whether the crystal can be so doped or so heated isn't calculated.", "The remaining notes are on the crystal's structure and ground state.", "The gap in r²SCAN+rVV10 is typically 20 to 30% too narrow, by our tests.", "With spin–orbit coupling a gap in r²SCAN+rVV10 is usually too narrow, so it needn't be nearer the real one than the gap without."], "caution": "Some of these results are doubtful; see the notes after them.", "values": {"net_doping_per_cm3": [1e+18, 1e+19, 1e+20, 1e+21], "seebeck_coefficient_microvolt_per_K": {"300 K": [603, 407, 228, 83], "600 K": [712, 514, 319, 140], "900 K": [761, 563, 366, 175]}, "seebeck_coefficient_with_scattering_by_density_of_states_microvolt_per_K": {"300 K": [488, 294, 134, 48], "600 K": [626, 429, 241, 95], "900 K": [696, 498, 303, 131]}, "seebeck_coefficient_by_axis_microvolt_per_K": {"a": {"300 K": [645, 448, 256, 78], "600 K": [719, 521, 323, 132], "900 K": [759, 560, 362, 168]}, "c": {"300 K": [580, 385, 210, 87], "600 K": [708, 510, 316, 145], "900 K": [763, 565, 368, 180]}}, "conductivity_over_relaxation_time_1e18_per_ohm_m_s": {"300 K": [0.034, 0.34, 3.3, 30], "600 K": [0.031, 0.31, 3.0, 28], "900 K": [0.028, 0.28, 2.7, 25]}, "conductivity_over_relaxation_time_by_axis_1e18_per_ohm_m_s": {"a": {"300 K": [0.018, 0.18, 1.9, 21], "600 K": [0.019, 0.19, 1.9, 18], "900 K": [0.017, 0.17, 1.7, 16]}, "c": {"300 K": [0.066, 0.66, 6.0, 50], "600 K": [0.054, 0.54, 5.2, 48], "900 K": [0.048, 0.48, 4.8, 45]}}, "undoped_seebeck_coefficient_microvolt_per_K": {"900 K": -403}, "undoped_seebeck_coefficient_with_scattering_by_density_of_states_microvolt_per_K": {"900 K": -1004}, "undoped_seebeck_coefficient_by_axis_microvolt_per_K": {"a": {"900 K": -735}, "c": {"900 K": 738}}, "undoped_conductivity_over_relaxation_time_1e18_per_ohm_m_s": {"900 K": 0.0001}, "undoped_conductivity_over_relaxation_time_by_axis_1e18_per_ohm_m_s": {"a": {"900 K": 0.00012}, "c": {"900 K": 7.1e-05}}, "undoped_carriers_of_each_sign_per_cm3": {"900 K": 1100000000000000.0}, "fermi_level_below_the_valence_band_top_eV": {"300 K": [-0.1, -0.04, 0.03, 0.14], "600 K": [-0.28, -0.16, -0.04, 0.12], "900 K": [-0.48, -0.3, -0.12, 0.09]}, "conductivity_mass_in_electron_masses": {"300 K": [0.83, 0.84, 0.85, 0.93], "600 K": [0.92, 0.92, 0.93, 1.0], "900 K": [1.0, 1.0, 1.0, 1.1]}, "seebeck_mass_in_electron_masses": {"300 K": [2.3, 2.4, 2.6, 2.9], "600 K": [2.7, 2.7, 2.8, 2.8], "900 K": [2.7, 2.7, 2.6, 2.6]}, "highest_power_factor_over_relaxation_time_1e10_W_per_m_K2_s": {"300 K": 24, "600 K": 55, "900 K": 78}, "doping_at_that_power_factor_per_cm3": {"300 K": 4e+20, "600 K": 8e+20, "900 K": 1e+21}, "seebeck_coefficient_at_that_power_factor_microvolt_per_K": {"300 K": 128, "600 K": 156, "900 K": 175}, "gap_of_these_bands_eV": 1.83}, "structure": {"origin_choice": 2, "cell": {"a": 4.876, "c": 9.832}, "sites": [["Ba", "2c", 0.25, 0.25, 0.3284], ["Sr", "2a", 0.75, 0.25, 0], ["O", "2c", 0.25, 0.25, 0.0764], ["Te", "2c", 0.25, 0.25, 0.706]], "relaxed_in": "r²SCAN+rVV10", "starting_structure": "a calculated one from the Open Quantum Materials Database"}, "ground_state": {"method": "r²SCAN+rVV10", "program": "dft", "energy_above_hull_meV_per_atom": 46, "magnetic_order": "none"}, "notes_on_the_results": {"notes": ["The bands have a gap of 1.83 eV, against a gap of 1.97 eV without spin–orbit coupling.", "Within 0.3 eV of their top, the valence bands have maxima at Γ (one valley), at Γ (one valley, 0.07 eV lower) and at M (one valley, 0.22 eV lower). Valleys with a barrier of under 15 meV between them count as one. Where two bands cross, the interpolation can make the crossing look like a valley.", "The sums count the calculated bands' states within 1.2 eV of the band edges, with BoltzTraP2's limit on the Fermi function's argument (fd._FD_XMAX) set to 60. For the second set, our script finds the mean squared velocity at each energy in bins of 0.005 meV, on up to eight randomly shifted k-meshes.", "BoltzTraP2 interpolated the bands from 660 k-points that symmetry leaves distinct, and misses further points near the edges by about 1 meV. The crystal's lattice planes lie up to 9.8 Å apart, so each k-point near a band edge was put on a line of 12 across the zone, at right angles to those planes. As a check, the sums were repeated with lines of half as many, and with a Fourier series that is smoother from one line to the next, each time with other random shifts. That changes the given tables of Seebeck coefficients and conductivities by 5% or less, with a coefficient's size taken as at least 86 μV/K and at most 500.", "The undoped values hang on the gap, and the coefficient above all on the assumption that electrons and holes have the same relaxation time. At 900 K they hold only for a perfect crystal, since a real one's defects can outnumber so few carriers. At 300 and 600 K so few carriers cross the gap that they aren't given.", "The highest power factor is sought among the dopings of 10¹⁷ to 10²¹ per cm³ that give the coefficient the carriers' own sign, and leave the Fermi level within 0.5 eV of the gap. At 900 K it is still rising at one of those limits."]}, "run_times": {"this_property": ["r²SCAN single point, 2 runs (8 atoms): 8 s (75 k-points) and 13 s (192 k-points) on 4 vCPUs (AMD EPYC).", "r²SCAN single point with band energies, 2 runs (8 atoms, 75 k-points): 7 s (bands at 10 k-points) and 12 s (bands at 46 k-points) on 4 vCPUs (AMD EPYC).", "r²SCAN+SOC single point with band energies, 3 runs (8 atoms, 75 k-points): from 9 s (bands at 30 k-points) to 36 s (bands at 121 k-points) on 16 vCPUs, summing to 71 s.", "r²SCAN+SOC single point with band energies, 2 runs (8 atoms, 75 k-points, bands at 224 k-points): 79 to 88 s each on 16 vCPUs (Intel Xeon).", "BoltzTraP2, band interpolation and Boltzmann transport, 3 runs (8 atoms, 8 bands): from 12 s (660 irreducible k-points) to 15 s (531 irreducible k-points) on 4 vCPUs (AMD EPYC), summing to 41 s.", "BoltzTraP2, band interpolation and search for valleys (8 atoms, 8 bands, 218 irreducible k-points): 3 s on 4 vCPUs (AMD EPYC).", "Together these used 69 vCPU-minutes."]}}